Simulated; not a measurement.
{"formula": "Tl3Mn2Cl2F5", "space_group": "I4/mmm", "property": "altermagnetism and spin splitting", "method": {"name": "r²SCAN+U+rVV10 (U = 1.7 eV on Mn)", "program": "dft", "known_error": "Its classing of a given order agreed with a second analysis for all 137 antiferromagnets in our tests, so it is as sure as the calculated order and structure."}, "notes": ["The values leave out spin–orbit coupling.", "The remaining notes are on the crystal's structure and ground state.", "In our tests on five chlorides and bromides, the gap in r²SCAN with a U was up to 1.5 eV too narrow. We have tested no fluoride, whose gap may be several eV too narrow.", "With spin–orbit coupling a gap in r²SCAN+U+rVV10 is usually too narrow, so it needn't be nearer the real one than the gap without.", "r²SCAN+U+rVV10 can choose the wrong magnetic order, or give one to a crystal that really has none."], "structure": {"cell": {"a": 4.31, "c": 23.944}, "sites": [["Tl", "2a", 0, 0, 0], ["Tl", "4e", 0, 0, 0.1712], ["Mn", "4e", 0, 0, 0.4133], ["Cl", "4e", 0, 0, 0.3062], ["F", "2b", 0, 0, 0.5], ["F", "8g", 0, 0.5, 0.0846]], "relaxed_in": "r²SCAN+U+rVV10 (U = 1.7 eV on Mn)", "starting_structure": "a calculated one from the Alexandria database"}, "values": {"is_altermagnet": false, "largest_spin_moment_within_a_sphere_μB": 4.2}, "ground_state": {"method": "r²SCAN+U+rVV10", "program": "dft", "energy_above_hull_meV_per_atom": 17, "magnetic_order": "antiferromagnetic"}, "notes_on_the_results": {"notes": ["In the calculated order, spins are opposed in all of the Mn–Mn pairs at 4.15 Å and in all at 4.31 Å. The real crystal's pattern can be another.", "It isn't an altermagnet, since a translation takes one spin's atoms to the other's, which makes the two spins' bands the same at every k-point. None of the orders that were searched is one."]}}